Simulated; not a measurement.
{"formula": "PdSe2", "space_group": "C2/c", "property": "refractive index and optical absorption", "method": {"name": "r²SCAN by independent particles, moved to HSE06's gap, without excitons, local fields, phonons or spin–orbit coupling", "program": "dft", "known_error": "In our tests on 54 crystals with direct gaps over 1.2 eV, it missed the refractive index measured below the gap by 3% on average, while Abbe numbers were about a quarter too high, and absorption near the edge was often only half the measured."}, "notes": ["The onsets share the error of HSE06's gap. In our tests on nine compounds of Pd, Pt or Ir without moments, none an oxide, fluoride or chloride, HSE06 missed the measured gap by 0.3 eV on average, either way.", "Coordinates of k are in the reciprocal axes of the conventional cell."], "caution": "Some of these results are doubtful; see the notes after them.", "structure": {"cell": {"a": 10.95, "b": 4.184, "c": 6.712, "beta": 124.91}, "sites": [["Pd", "4c", 0.25, 0.25, 0], ["Se", "8f", 0.109, 0.1623, 0.556]], "relaxed_in": "r²SCAN", "starting_structure": "a calculated one from the Open Quantum Materials Database"}, "values": {"refractive_index_at_long_wavelengths": 4.64, "electronic_permittivity": 21.5, "refractive_index_at_589_nm": 5.19, "refractive_index_at_589_nm_by_polarisation": {"at 7° from c": 4.31, "along b": 5.38, "nearly perpendicular to the bc plane": 5.78}, "birefringence_at_long_wavelengths": 0.59, "birefringence_at_589_nm": 1.475, "abbe_number": null, "onset_of_direct_absorption_at_1_per_μm_eV": 0.76, "onset_above_band_gap_eV": 0.05, "onset_of_direct_absorption_at_10_per_μm_eV": 1.16, "direct_absorption_at_589_nm_per_μm": 54, "efficiency_of_an_ideal_solar_cell_0.5_μm_thick_by_direct_absorption_percent": 22.2}, "ground_state": {"method": "r²SCAN", "program": "dft", "energy_above_hull_meV_per_atom": 0, "magnetic_order": "none"}, "notes_on_the_results": {"notes": ["Every transition is moved up by 0.52 eV, which makes the least direct gap 0.76 eV, as in HSE06. The band gap in HSE06 is 0.70 eV, and without phonons nothing is absorbed between the two.", "The transition across r²SCAN's least direct gap, at the zone-boundary point k = (0.5, 0.5, 0), is weak: its Kane energy 2|p|²/m is 0.61 eV, as a mean over polarisations. The first transition at that point whose mean Kane energy is 1 eV or more lies 0.56 eV higher.", "Some polarisation reaches 1 per μm at 0.76 eV, and at 0.96 eV all of them do, a spread of 0.21 eV.", "Up to 8 eV, the mean ε₂, smoothed, has a peak of 27 at 2.2 eV.", "Light of 589 nm lies above the direct gap, so the index there is the real part of a complex one, which we haven't tested and which can change fast with the wavelength. The mean index doesn't rise from 656 nm to 486, where it is 5.21 and 4.04, so it has no Abbe number.", "Sunlight (AM1.5G) offers 60.4 mA/cm² above the band gap of 0.70 eV, of which a film 500 nm thick on a mirror, with no reflection at its front, absorbs 56.5. With only the radiative loss of a perfect absorber with that gap, a film's efficiency would be 22.2%. That is as uncertain as the absorption near the edge.", "The shift exceeds the gap that it corrects, so the strength of the absorption near the edge is uncertain.", "The remaining notes are on the crystal's structure and ground state.", "In r²SCAN, a gap as narrow as this crystal's is often half the real one, or less."]}, "run_times": {"this_property": ["HSE06 single point with band energies, 3 runs (6 atoms, 135 k-points): from 71 s (bands at 1 k-point) to 2.1 min (bands at 7 k-points) on 16 vCPUs, summing to 4.6 min.", "HSE06 single point (6 atoms, 135 k-points): 45 s on 16 vCPUs (AMD EPYC).", "r²SCAN single point with independent-particle optics, 2 runs (6 atoms, 240 k-points): 8 s (1 k-point for the optics, 19 empty bands) and 5.2 min (35 empty bands) on 4 vCPUs (AMD EPYC).", "Together these used 1.8 vCPU-hours."]}}